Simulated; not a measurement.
{"material": "amorphous Co₈₀Nb₂₀", "nominal_atomic_percent": {"Co": 80.0, "Nb": 20.0}, "how_its_cells_were_made": "The learned potential PET-OMat-S 1.0 cooled 4 melts of about 100 atoms (starting temperature 1800 to 1900 K) at 14 to 46 K/ps, with its pressure corrected to DFT's, to 45% of their starting temperature, and then to 300 K in a few ps. VASP, in r²SCAN at one k-point, with collinear spin from a ferromagnetic start, then relaxed each glass's atoms and volume at 0 K. So fast a quench leaves more disorder than a real glass has, and the composition may really crystallise or unmix.", "cell": "Number 1 of 4. One cell's values scatter about the glass's.", "atoms_in_the_cell": {"Co": 80, "Nb": 20}, "structure": {"method": "A learned potential's quench, relaxed in r²SCAN by VASP.", "cubic_cell_side_angstrom": 10.694, "positions_angstrom": {"Co": [[7.05, 9.58, 6.11], [2.55, 4.79, 6.76], [5.99, 8.52, 2.34], [8.97, 8.07, 5.64], [3.25, 1.25, 3.92], [5.53, 1.86, 3.74], [1.7, 3.04, 3.48], [3.92, 2.73, 2.21], [4.71, 8.89, 5.63], [8.24, 10.55, 9.51], [1.62, 5.06, 10.42], [4.21, 6.53, 6.11], [4.75, 1.71, 8.22], [6.51, 10.19, 3.94], [0.32, 2.93, 9.91], [9.47, 2.72, 4.16], [2.73, 10.3, 5.56], [7.55, 1.37, 5.24], [9.29, 5.71, 6.86], [0.49, 6.66, 5.7], [9.83, 1.33, 8.75], [4.33, 4.59, 0.24], [9.11, 10.26, 7.03], [0.21, 5.22, 3.43], [3.92, 8.92, 1.14], [5.76, 2.82, 5.84], [2.04, 9.64, 9.7], [0.99, 7.52, 9.57], [4.29, 2.1, 0.0], [6.42, 1.09, 10.18], [6.93, 6.14, 2.69], [7.06, 5.02, 0.35], [0.47, 9.18, 5.68], [3.93, 4.05, 4.55], [1.01, 2.65, 7.58], [10.12, 10.27, 2.12], [7.14, 3.51, 3.81], [9.17, 6.16, 1.72], [7.81, 8.63, 8.17], [1.41, 10.15, 3.56], [6.04, 5.21, 4.93], [7.4, 7.37, 0.83], [1.25, 8.95, 1.06], [5.36, 4.52, 2.53], [8.0, 3.82, 6.08], [5.24, 8.08, 7.73], [7.85, 1.32, 2.79], [8.92, 1.22, 0.62], [2.35, 1.24, 9.31], [5.89, 3.44, 9.63], [2.82, 6.96, 0.36], [9.71, 4.78, 10.36], [4.24, 10.62, 9.97], [8.36, 8.31, 3.0], [3.87, 8.29, 9.49], [3.66, 10.26, 7.72], [2.46, 8.1, 4.81], [8.21, 2.96, 10.07], [10.24, 7.88, 7.55], [0.41, 0.52, 0.01], [10.34, 9.52, 9.04], [0.58, 6.6, 1.14], [9.52, 3.61, 8.05], [2.08, 2.79, 0.75], [3.51, 6.08, 8.89], [7.57, 4.71, 8.49], [6.37, 2.77, 1.3], [2.28, 5.75, 4.54], [6.03, 10.37, 8.08], [0.86, 1.29, 5.04], [5.95, 6.44, 9.4], [7.68, 10.07, 1.49], [2.47, 7.72, 2.56], [9.63, 1.81, 6.4], [6.7, 7.76, 4.58], [3.95, 9.67, 3.5], [0.37, 4.15, 1.48], [0.03, 1.85, 2.22], [5.19, 0.52, 5.87], [5.07, 6.7, 0.98]], "Nb": [[5.36, 0.36, 1.75], [8.7, 6.72, 9.41], [8.71, 5.76, 4.41], [2.34, 7.93, 7.29], [3.13, 2.25, 6.27], [2.67, 5.09, 2.18], [0.08, 7.85, 3.39], [0.33, 4.0, 5.61], [2.5, 0.45, 1.47], [1.06, 0.14, 7.42], [6.24, 9.0, 10.27], [4.55, 6.86, 3.65], [0.67, 5.42, 8.21], [2.98, 3.56, 8.99], [5.14, 4.5, 7.38], [8.7, 3.68, 1.91], [7.04, 6.63, 6.78], [9.35, 10.49, 4.42], [7.32, 1.96, 7.78], [9.53, 8.68, 0.48]]}}, "density": {"method": "The volume that VASP's r²SCAN gave after the learned potential's quench.", "known_error": "Against 31 measured amorphous metals it was 3% high on average, and its root-mean-square error in a change was 9%.", "g_per_cm3": 8.92}}